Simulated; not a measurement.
{"formula": "CaV4S8", "space_group": "Cm", "property": "orbital make-up of the electronic states", "method": {"name": "r²SCAN, with Löwdin's projections of the states", "program": "our DFT code", "known_error": "In our tests on 61 crystals, our DFT code and VASP agreed within 0.05 eV on a centre and 1 point on a share nine times in ten, but another choice of orbitals often changes a share by 10 to 60% of itself, and typically moves a centre by 0.1 eV, or by 0.3 for an early metal's d and 0.7 for a metal's p."}, "notes": ["Our DFT code projects the states on free atoms' orbitals, made orthogonal by Löwdin's method, and our own script averages over energy, so counts and shares are approximate.", "A shell's centre is the mean energy of the middle 80% of its filled states, over all its element's atoms, and its marks are the means around their 10% and 90% points. Its count includes its share of the bonds, so a formally empty shell has one too.", "Energies are from the valence-band top, and states are counted down to −17 eV. A shell may have gaps between its marks, so its centre is a mean and needn't be a level. Weight in a distant band can pull a mark far out, and the centre too.", "The shares of the highest filled and the lowest empty state are means over any states that are degenerate with them. Those within 0.3 eV can differ, since a flatter band nearby can outweigh that state.", "The rest of the states lies in shells that aren't named, such as most elements' outer s, or in no orbital, as between the atoms. Most metals' empty p shells aren't projected on, so their neighbours' counts and shares take in part of that weight.", "The empty d shell of Ca is projected on for the shares, and not for the counts.", "The d shell of Ca is wide enough to take in part of the neighbours' states, so its weight in the filled states can be too high.", "The remaining notes are on the crystal's structure and ground state.", "r²SCAN can choose the wrong magnetic order, or give one to a crystal that really has none."], "caution": "The crystal's structure or ground state is in some doubt; see the notes after the results.", "structure": {"cell": {"a": 11.685, "b": 6.883, "c": 7.68, "beta": 119.91}, "sites": [["Ca", "2a", 0, 0, 0], ["V", "2a", 0.0012, 0, 0.5185], ["V", "2a", 0.4945, 0, 0.499], ["V", "4b", 0.2207, 0.274, 0.4898], ["S", "2a", 0.2186, 0, 0.7045], ["S", "2a", 0.2533, 0, 0.3138], ["S", "2a", 0.7206, 0, 0.7233], ["S", "2a", 0.7407, 0, 0.2847], ["S", "4b", 0.462, 0.2485, 0.6945], ["S", "4b", 0.4889, 0.252, 0.2846]], "relaxed_in": "r²SCAN", "starting_structure": "a calculated one from the Alexandria database"}, "values": {"filled_shells": {"V 3d": {"electrons_per_atom": 3.7, "centre_eV": -2.46, "lower_mark_eV": -6.1, "upper_mark_eV": -0.4}, "S 3p": {"electrons_per_atom": 4.7, "centre_eV": -3.31, "lower_mark_eV": -5.0, "upper_mark_eV": -1.5}}, "shares_within_0.3_eV_of_the_valence_band_top_percent": {"V 3d": 80, "S 3p": 18, "the rest": 2}, "shares_within_0.3_eV_of_the_conduction_band_bottom_percent": {"V 3d": 67, "S 3p": 30, "the rest": 2}, "shares_of_the_highest_filled_state_percent": {"V 3d": 77, "S 3p": 22, "the rest": 1}, "shares_of_the_lowest_empty_state_percent": {"V 3d": 51, "S 3p": 46, "the rest": 3}, "other_spins_edge_below_the_valence_band_top_eV": 0.45, "other_spins_edge_above_the_conduction_band_bottom_eV": 0.53, "top_and_bottom_have_opposite_spins": false}, "ground_state": {"method": "r²SCAN", "program": "our DFT code", "energy_above_hull_meV_per_atom": 28, "magnetic_order": "ferromagnetic", "kind_of_order_is_decided_in_this_method": false}, "notes_on_the_results": {"notes": ["The remaining notes are on the crystal's structure and ground state.", "The crystal's relaxation began in space group R-3m with 13 atoms in the primitive cell, and didn't keep that symmetry.", "The magnetic order is undecided, since an order that lay near or below parallel spins in rougher runs has no final run on this structure.", "The gap depends on the magnetic order: on the k-points of the final runs in r²SCAN, an order with opposed spins at +12.5 meV per V has a gap of about 0.4 eV, where the given order has none.", "Calculated moments can open a gap as narrow as this crystal's in one that is really a metal, as r²SCAN's do in TaSe₂, though a real gap may also be wider."]}, "run_times": {"this_property": ["Our DFT code, r²SCAN single point with density of states, 2 runs (26 atoms, 144 k-points, 405-point k-mesh for the density of states, spin-polarised): 6.0 to 7.3 min each on 16 vCPUs (AMD EPYC).", "Of these, the runs added for the analysis of the shells (methods run: r²SCAN) used 97 vCPU-minutes.", "Of these, the runs added for the analysis of the band edges (methods run: r²SCAN) used 1.9 vCPU-hours.", "A calculation may also rest on runs that weren't added for it."]}}